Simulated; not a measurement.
{"formula": "Ga2O3", "space_group": "C2/m", "property": "point defect", "of": {"defect": "F on O's site", "site": ["O", "4i", 0.1642, 0, 0.6092]}, "method": {"name": "HSE06 supercell at one k-point, with the atoms relaxed from where r²SCAN left them after a search in PBEsol, and corrected for its size, with r²SCAN's changes of energy in a larger supercell of 160 atoms", "program": "VASP 6.6.1, with our DFT code for the band gap and the permittivities, and pydefect 0.10.1 for the correction", "known_error": "Twenty donors' levels were 0.13 eV from measured ones on average, but the eight deeper than 0.1 eV were 0.3 off and the worst 1.2; those tests had no larger supercell and no relaxation in the hybrid."}, "notes": ["Only the nearest neighbours are listed, so longer bonds may be left out. An element's sites are numbered in the order in which the structure lists them.", "The remaining notes are on the crystal's structure and ground state.", "The gap in r²SCAN is typically 20 to 30% too narrow, by our tests."], "caution": "Some of these results are doubtful; see the notes after them.", "values": {"host_band_gap_eV": 4.21, "stable_charges": [1, 0], "transition_levels": [{"charges": "+1/0", "above_valence_band_eV": 4.18, "below_conduction_band_eV": 0.03, "kind": "shallow donor"}]}, "structure": {"cell": {"a": 12.255, "b": 3.039, "c": 5.808, "beta": 103.81}, "sites": [["Ga", "4i", 0.0905, 0, 0.2948], ["Ga", "4i", 0.3413, 0, 0.1855], ["O", "4i", 0.1642, 0, 0.6092], ["O", "4i", 0.1733, 0, 0.0635], ["O", "4i", 0.4963, 0, 0.7562]], "relaxed_in": "r²SCAN", "starting_structure": "a measured one from the Crystallography Open Database"}, "ground_state": {"method": "r²SCAN", "program": "our DFT code", "energy_above_hull_meV_per_atom": 0, "magnetic_order": "none"}, "notes_on_the_results": {"notes": ["Charges from +1 to −1 were calculated, in a supercell of 80 atoms whose images lie 9.5 Å apart. There, at one mean-value k-point, away from Γ, VASP relaxed 29 defect structures with PBEsol, and then, with r²SCAN, the best at each charge that the defect held. A relaxation stops, often at its first step in the second functional, once it is predicted to gain under 4 meV more in the first or 8 meV in the second, and that gain is counted. One that runs out of steps may have up to 50 meV left. The size correction (after Kumagai and Oba) uses a static permittivity of 10.0 to 12.4 by axis. Each of three sites of O had its own search through the charges. The numbers here are for the site O1, on which the defect costs least in r²SCAN, to within 0.05 eV, at a charge of +1.", "VASP then relaxed the perfect cell and three of the defect's structures in HSE06, on the same lattice. The perfect cell's atoms moved by up to 0.01 Å, which gained 0.03 eV, and the defect's structures were given the same moves beforehand. The valence-band top is the perfect cell's highest level, moved by r²SCAN's step from its k-point to the true top. The gap of 4.21 eV is HSE06's by our DFT code on r²SCAN's structure, plus the 0.03 eV by which relaxing widened it at the cell's k-point.", "With r²SCAN, VASP also relaxed the states that are stable or nearly so in a larger supercell, of 160 atoms whose images lie 12.2 Å apart, and corrected them likewise. That changed their energies by 0.00 eV at +1. HSE06 wasn't run in that cell, and its energies at those charges are given the same changes.", "As the Fermi level rises through the gap, the defect's charge goes from +1 to 0. (+1/0) is shallow: no deeper state of its electron was found, and a hydrogen-like model with a calculated band mass of 0.26 free-electron masses binds it by roughly 0.03 eV. No negative state was found to be stable in the gap.", "Counting from the valence-band top, the study from r²SCAN's energies, in HSE06's gap of 4.18 eV on r²SCAN's structure, has (+1/0) shallow, about 0.03 eV from the conduction-band bottom by a hydrogen-like model.", "At a charge of +1, it has 3 Ga at 1.94 to 2.17 Å, where O had 3 Ga at 1.83 to 1.94 Å.", "In HSE06 some of the charge is in a band at a charge of 0, so that state is left out.", "The defect's own relaxation in HSE06 gained 0.02 eV at +1 and 0.04 eV at −1.", "At a charge of −1 the extra electrons spread widely from each of the search's usual starting structures that settled in PBEsol, whose conduction band lies too low. So four distorted starting structures were relaxed again at a k-point where that band lies 1.18 eV higher. The lowest structure that kept those electrons localised was relaxed in r²SCAN at the usual k-point, and kept them there too.", "The levels on the other sites are only for information, and are from r²SCAN's energies in the first supercell, counted from HSE06's valence-band top. On O2 it costs 0.21 eV more in mid-gap, and has (+1/0) shallow, about 0.03 eV from the conduction-band bottom by a hydrogen-like model. On O3 it costs 0.39 eV more in mid-gap, and has (+1/0) shallow, about 0.03 eV from the conduction-band bottom by a hydrogen-like model.", "These further numbers aren't settled. A state at a charge of 0 isn't counted, since some of the charge is in a band. If it is counted, then by HSE06's own states, at +1, 0 and −1, (+1/0) lies 0.47 eV inside the conduction band. The energy of so spread an electron depends on the cell. At its one k-point, the perfect crystal's lowest empty level lies 0.88 eV above the conduction-band bottom, and the electron gains up to 0.16 eV by exchange with itself.", "A shallow level's depth isn't the hybrid's own, since the model takes its mass and permittivity from the study in r²SCAN. HSE06 often makes so wide a gap too narrow, by a few tenths of an eV or, in the widest, by over 2 eV, so levels may lie further from one edge or both than is given, and one just inside the true gap may be missed."]}, "run_times": {"this_property": ["Our DFT code, r²SCAN single point (10 atoms, 96 k-points): 14 s on 4 vCPUs (Intel Xeon).", "Our DFT code, HSE06 single point with band energies (10 atoms, 72 k-points, bands at 5 k-points): 32 s on 16 vCPUs (Intel Xeon).", "Our DFT code, r²SCAN single point with band energies (10 atoms, 200 k-points, bands at 4 k-points): 5 s on 4 vCPUs (Intel Xeon).", "Our DFT code, r²SCAN DFPT Γ-point phonons, permittivity and Born charges with their ground state (10 atoms, 96 k-points, further k-points of its own for the field's response): 20 s on 16 vCPUs (Intel Xeon).", "pydefect, finite-size charge corrections, 35 runs: 2 to 3 s each on 4 vCPUs, summing to 85 s.", "Its runs, timed or not, include those on the perfect crystal, and the semilocal search for the defect's structures."]}}